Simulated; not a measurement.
{"formula": "EuTe", "space_group": "Fm-3m", "property": "sound speeds, the Debye temperature, and rough estimates of the thermal conductivity", "method": {"name": "Christoffel's equation for sound, starting from the crystal as relaxed in BEEF-vdW", "program": "VASP 6.6.1", "run_in": "BEEF-vdW", "by_quantity": ["Debye temperature, longitudinal speed of sound, transverse speed of sound: BEEF-vdW, from the elastic constants"], "in_general": "The elastic constants, from strained cells in the ground state's own method, give the speeds and the Debye temperature. Cahill's model gives the conductivity of a glass, and Slack's formula a rough one for the crystal, with no scattering calculated and the anharmonicity guessed from Poisson's ratio. In our test on 51 measured crystals, with r²SCAN's elastic constants, Slack's was typically off by a factor of 2.6, either way. The ground state's own program gives the stresses. Our own scripts fit the elastic constants to them, and apply the published formulas.", "caveats": ["The ground state's runs didn't search the filling of the open d or f shell, so a state of lower energy, perhaps with a gap, may have been missed."]}, "structure": {"cell": {"a": 6.658}, "sites": [["Eu", "4a", 0, 0, 0], ["Te", "4b", 0.5, 0.5, 0.5]], "relaxed_in": "BEEF-vdW", "starting_structure": "a measured one from the Crystallography Open Database"}, "values": {"longitudinal_sound_speed_of_a_polycrystal_in_km/s": 3.03, "shear_sound_speed_of_a_polycrystal_in_km/s": 1.86, "Debye_mean_of_the_sound_speeds_in_km/s": 2.01, "highest_sound_speed_in_any_direction_in_km/s": 3.49, "lowest_sound_speed_in_any_direction_in_km/s": 1.56, "acoustic_impedance_of_a_polycrystal_in_MRayl": 19.1, "Debye_temperature_from_the_elastic_constants_in_K": 180, "least_lattice_thermal_conductivity_at_300_K_by_Cahill's_model_in_W/(m_K)": 0.33, "lattice_thermal_conductivity_at_300_K_by_Slack's_formula_in_W/(m_K)": null}, "notes_on_the_results": {"notes": ["Sound, from the elastic constants by VASP's BEEF-vdW: in a polycrystal 3.03 km/s lengthwise and 1.86 in shear, from a bulk modulus of 28.8 GPa, a shear modulus of 21.7 GPa and a density of 6.29 g/cm³. Its acoustic impedance is 19.1 MRayl.", "The three waves' speeds in km/s are 3.49, 1.56 and 1.56 along a. Over all directions they range from 1.56 to 3.49.", "Debye temperature: 180 K, from a mean speed of 2.01 km/s, which is over the single crystal's directions and weights the slowest waves most.", "Cahill's model gives 0.33 W/(m K) at 300 K for the conductivity that its lattice would have as a glass, which is roughly the least that it could have.", "In BEEF-vdW it is a metal, whose electrons carry and scatter heat, so Slack's estimate is left out."]}, "run_times": {"this_calculation": ["The learned potential PET-OMat, finite-difference Hessian to precondition DFT's relaxation, 3 runs (2 atoms): 1 s each on 4 vCPUs (AMD EPYC), summing to 3 s.", "VASP, BEEF-vdW relaxation in a fixed cell for the elastic constants, 3 runs (2 atoms, 17×17×17 k-mesh, spin-polarised, 1 step): 2.8 to 7.4 min each on 16 vCPUs, summing to 17 min.", "Together these used 4.4 vCPU-hours."]}}